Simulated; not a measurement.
{"formula": "Sc2Si2O7", "space_group": "Fd-3m", "property": "point defect", "of": {"defect": "Al on Si's site"}, "method": {"name": "r²SCAN supercell at one k-point, searched from several starting structures in PBEsol, corrected for its size, and set against HSE06's band edges", "program": "VASP 6.6.1, with our DFT code for the band edges and the permittivity, and pydefect 0.10.1 for the correction", "known_error": "Twenty-four acceptors' levels were 0.26 eV from measured ones on average, and mostly too deep, and localised holes were up to 0.8 eV too deep; formation energies were 0.5 eV off for Schottky and Frenkel pairs, nearly all in halides, and a like calculation of neutral oxygen vacancies was 0.8 eV off."}, "notes": ["Charges from +1 to −1 were calculated, in a supercell of 88 atoms whose images lie 9.3 Å apart. There, at one mean-value k-point, away from Γ, VASP relaxed nine defect structures with PBEsol, and then, with r²SCAN, the best at each charge that the defect held. A relaxation stops, often at its first step in the second functional, once it is predicted to gain under 4 meV more in the first or 8 meV in the second, and that gain is counted. One that runs out of steps may have up to 50 meV left. The size correction (after Kumagai and Oba) uses a static permittivity of 23.", "The remaining notes are on the crystal's structure and ground state.", "The measured crystal that matches it was made under high pressure, and may be only metastable at normal pressure.", "A real form can lie above another if it is made at high pressure or temperature. DFT can also misrank two forms, as r²SCAN puts rutile above anatase, and hcp Co above bcc.", "The gap in r²SCAN is typically 20 to 30% too narrow, by our tests."], "caution": "Some of these results are doubtful; see the notes after them.", "structure": {"origin_choice": 2, "cell": {"a": 9.286}, "sites": [["Sc", "16c", 0, 0, 0], ["Si", "16d", 0.5, 0.5, 0.5], ["O", "8a", 0.125, 0.125, 0.125], ["O", "48f", 0.4261, 0.125, 0.125]], "relaxed_in": "r²SCAN", "starting_structure": "a measured one from the Crystallography Open Database"}, "values": {"host_band_gap_eV": 5.67, "stable_charges": [0, -1], "further_charges_may_be_stable": true, "transition_levels": [{"charges": "0/-1", "above_valence_band_eV": 0.81, "below_conduction_band_eV": 4.87, "kind": "hole localised at the defect"}], "formation_energy_with_fermi_level_at_valence_band_top_eV": {"+1": 1.94, "0": 1.62, "-1": 2.43}, "formation_energy_with_fermi_level_in_mid_gap_eV": -0.41, "growth_for_these_energies": {"favours_the_defect": "most", "chemical_potentials_from_elements_at_0_K_eV": {"Al": -6.64, "Si": -6.86}, "in_equilibrium_with": ["the phases into which the crystal would decompose, in its place", "O₂ gas at 1000 K and 1 bar", "solid SiO₂ from the Materials Project", "solid Al₂SiO₅ from the Materials Project"]}, "unpaired_electrons": {"0": 1, "-1": 0}, "capture_of_a_carrier": {"charge_before": 0, "captures": "electron", "zero_phonon_line_eV": 4.87, "relaxation_energy_eV": 1.19, "mean_phonon_energy_meV": 69, "huang_rhys_factor": 17.2, "classical_barrier_to_nonradiative_capture_eV": 2.84, "emission_peak_if_radiative_eV": 3.68, "emission_width_at_300_K_eV": 0.72}}, "ground_state": {"method": "r²SCAN", "program": "our DFT code", "energy_above_hull_meV_per_atom": 68, "magnetic_order": "none"}, "notes_on_the_results": {"notes": ["Aligned by the mean electrostatic potential, HSE06's valence-band top lies 0.78 eV below r²SCAN's, and its conduction-band bottom 0.55 eV above r²SCAN's, whose gap is 4.35 eV with the supercell's settings. Unless it is said below, a deep level stays put while those edges move, so its depth changes by that edge's shift.", "At the level (0/−1) the hole is localised on a single O (one with 1 Al, 2 Sc and 1 Si neighbours). Its energy is taken from the orbital that it empties, in the distorted cell with that orbital filled, since r²SCAN would spread it out, and moves with the valence-band top from r²SCAN to HSE06. It isn't known whether the defect can turn positive, since no starting structure put a second hole into the first one's distortion.", "At a charge of −1, it has 6 O at 1.85 Å, where Si had 6 O at 1.78 Å. At a charge of 0 the defect has the localised hole. 57% of its orbital is on one O, with 11% on another O nearby. The first O's bond to Si, of 1.75 Å, hardly changes, its bond to Al, of 1.85 Å, lengthens by 0.02 Å, and its 2 bonds to Sc, of 2.24 Å, lengthen by between 0.23 and 0.34 Å.", "At a charge of +1 it or the atoms near it can rearrange, but the best such structure that was found misses being stable by 0.31 eV where it comes nearest: it has 6 O at 1.76 to 1.88 Å, where Si had 6 O at 1.78 Å, and two O have formed a bond of 1.57 Å.", "These energies put the crystal 37 meV per atom above its competing phases of other formulas, so it is taken as level with them, which narrows the chemical potentials' range or fixes them.", "At a charge of 0 the defect can capture an electron from the conduction-band bottom, which frees 4.87 eV. The atoms then move, by 2.4 amu^½ Å in mass-weighted distance, and give 1.19 eV to phonons, so the emission peaks at 3.68 eV. Of that relaxation, 0.41 eV is the correction for the cell's size, mostly for the ions' polarisation beyond it. The motion and its forces are only those within the cell. By the forces that set off that motion, the phonons' mean energy is 69 meV, and so the Huang–Rhys factor is 17. That makes the band 0.68 eV wide at half its height in the cold, and 0.72 eV at 300 K. The two states' parabolas cross 2.8 eV up, which is the classical barrier to capture without light. Any error in HSE06's gap passes into these energies. Stiff modes rule the phonons' mean energy, so the Huang–Rhys factor is a lower bound. The electron is taken from its band's edge, though by this method it first traps itself in this crystal, by 0.60 eV, which would lower the zero-phonon line by as much. In our tests in GaN, this method's emission peaks were 0.15 to 0.9 eV too low.", "By this method a hole also traps itself in the perfect crystal, by 0.56 eV, so no more than the rest of its depth binds it to the defect.", "O₂ is taken as no richer than at 1000 K and 1 bar, and all else is at 0 K. With the Fermi level less than 3.24 eV below the conduction-band bottom its energy is below zero, so it would form until it had pushed the Fermi level back.", "Only the nearest neighbours are listed, so longer bonds may be left out. HSE06 often makes so wide a gap too narrow, by a few tenths of an eV or, in the widest, by over 2 eV, so levels may lie further from one edge or both than is given, and one just inside the true gap may be missed. The edges' error also passes into the formation energies of charged states, and of those with a shallow or localised carrier.", "The remaining notes are on the crystal's structure and ground state.", "The crystal lies 68 meV per atom above another structure of this formula, a measured one (COD 1528085) in space group C2/m."]}, "run_times": {"this_property": ["Our DFT code, r²SCAN single point (22 atoms, 4×4×4 k-mesh): 7 s on 4 vCPUs (AMD EPYC).", "Our DFT code, HSE06 single point with band energies (22 atoms, 3×3×3 k-mesh, bands at 3 k-points): 28 s on 16 vCPUs (AMD EPYC).", "Our DFT code, r²SCAN single point with band energies (22 atoms, 5×5×5 k-mesh, bands at 4 k-points): 4 s on 4 vCPUs (Intel Xeon 6975P-C).", "Our DFT code, r²SCAN DFPT Γ-point phonons, permittivity and Born charges with their ground state (22 atoms, 4×4×4 k-mesh, further k-points of its own for the field's response): 33 s on 16 vCPUs (AMD EPYC).", "pydefect, finite-size charge corrections, 12 runs: 2 to 5 s each on 4 vCPUs (AMD EPYC), summing to 42 s.", "Its runs, timed or not, include those on the perfect crystal, and any on an element, but not those behind its hull of competing phases."]}}